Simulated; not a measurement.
{"formula": "CaV4O6", "space_group": "P2_1/m", "property": "vacancy", "of": {"defect": "O vacancy", "charge": 0}, "method": {"name": "r²SCAN+U (U = 1 eV on V) supercell, relaxed in a fixed cell", "program": "dft", "known_error": ""}, "notes": ["Only the neutral defect was calculated, though in a crystal with a gap a charged one may cost less.", "An element's sites are numbered in the order in which the structure lists them.", "The remaining notes are on the crystal's structure and ground state.", "In our tests on oxides, the gap in r²SCAN with a U missed measured ones by 0.5 eV on average, and was about as often too wide as too narrow.", "r²SCAN+U can choose the wrong magnetic order, or give one to a crystal that really has none.", "With a U, an order of the d orbitals can distort a crystal far more than it really does."], "caution": "Some of these results are doubtful; see the notes after them.", "structure": {"cell": {"a": 3.039, "b": 15.339, "c": 5.14, "beta": 106.02}, "sites": [["Ca", "2e", 0.1485, 0.25, 0.3141], ["V", "4f", 0.0978, 0.6344, 0.1856], ["V", "4f", 0.3774, 0.5425, 0.7165], ["O", "2a", 0, 0, 0], ["O", "2e", 0.8133, 0.25, 0.6637], ["O", "4f", 0.2633, 0.0825, 0.5481], ["O", "4f", 0.4629, 0.6551, 0.9112]], "relaxed_in": "r²SCAN+U (U = 1 eV on V)", "starting_structure": "a calculated one from the Materials Project"}, "values": {"formation_energy_with_its_atom_put_in_its_element_eV": null, "element_as": null, "change_of_net_moment_muB": null}, "ground_state": {"method": "r²SCAN+U", "program": "dft", "energy_above_hull_meV_per_atom": 17, "magnetic_order": "antiferromagnetic"}, "notes_on_the_results": {"notes": ["Another defect let the crystal relax to a form that is 2 meV per atom lower, so the crystal is unstable at 0 K.", "Its energy isn't settled. It changes how the orbitals are filled over 5.1 Å away, so the supercell has left the crystal's state. In a supercell of 132 atoms that repeats every 9.1 Å, the calculation gave 5.23 eV for the vacancy on O1, against O₂'s fitted energy. The vacancy is set against the supercell relaxed without it, which lies 0.13 eV under the undistorted crystal. A lone vacancy's energy in this crystal may be very different, so nothing here counts as a value. A learned potential (PET-OMat) gave DFT its first guess.", "The remaining notes are on the crystal's structure and ground state.", "The crystal's relaxation began in space group Cmcm with 22 atoms in the primitive cell, and didn't keep that symmetry."]}, "run_times": {"this_property": ["The learned potential PET-OMat, relaxations of a supercell with a vacancy (131 atoms, 4 defect positions): 78 s on 16 vCPUs (AMD EPYC).", "r²SCAN+U relaxation in a fixed cell, 15 runs (8 k-points, spin-polarised): from 3.1 min (131 atoms, 5 steps) to 38 min (131 atoms, 45 steps) on 16 vCPUs, summing to 3.0 h.", "r²SCAN+U single point (44 atoms, 24 k-points, spin-polarised): 45 s on 4 vCPUs (Intel Xeon Platinum 8488C).", "r²SCAN+U single point (44 atoms, 96 k-points, spin-polarised): 25 s on 16 vCPUs (AMD EPYC).", "r²SCAN+U single point, 2 runs (32 k-points, spin-polarised): 4.6 min (132 atoms) and 7.1 min (131 atoms) on 16 vCPUs.", "Together these used 52 vCPU-hours.", "Its runs, timed or not, include those on the perfect crystal, but not any shared ones behind its element's energy."]}}